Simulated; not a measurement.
{"formula": "Ga2ZrI6", "space_group": "R-3", "property": "Bader charges", "method": {"name": "r²SCAN+rVV10, with Bader's analysis of the density", "program": "our DFT code", "known_error": "In our tests on over 100 crystals, our DFT code's and VASP's mean charges of an element differed by 0.01 e in the median, and by about 0.3 e at most, in perchlorates, where our DFT code's match a calculation with all the electrons."}, "notes": ["A Bader charge is not an oxidation state: in a salt it's usually smaller, and in an alloy it also counts how the atoms share the space.", "Our own script averages the atoms' charges, and gives any maximum of the density on a bond between two like atoms of a non-metal or metalloid to those atoms.", "The values leave out spin–orbit coupling.", "The remaining notes are on the crystal's structure and ground state.", "The gap of a halide in r²SCAN+rVV10 is typically 25 to 35% too narrow, by our tests."], "values": {"mean_charges_e": {"Ga": 0.58, "Zr": 1.97, "I": -0.52}, "mean_basin_volumes_Å3": {"Ga": 22.7, "Zr": 14.6, "I": 46.2}}, "structure": {"cell": {"a": 7.708, "c": 19.737}, "sites": [["Ga", "6c", 0, 0, 0.3272], ["Zr", "3a", 0, 0, 0], ["I", "18f", -0.0179, 0.2943, 0.9157]], "relaxed_in": "r²SCAN+rVV10", "starting_structure": "a calculated one, made by putting other elements into a structure from the Materials Project or the Crystallography Open Database and relaxing it with the learned potential PET-OMat"}, "ground_state": {"method": "r²SCAN+rVV10", "program": "our DFT code", "energy_above_hull_meV_per_atom": 12, "magnetic_order": "none"}, "run_times": {"this_property": ["Our DFT code, r²SCAN+rVV10 single point with Bader charges (9 atoms, 5×5×5 k-mesh): 25 s on 4 vCPUs (AMD EPYC)."]}}